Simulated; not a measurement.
{"formula": "CaMg5Bi4", "space_group": "P-3m1", "property": "infrared spectrum", "method": {"name": "r²SCAN+rVV10, from the harmonic vibrations at Γ and the Born charges, with the response to a field in r²SCAN", "program": "our DFT code", "known_error": "In our tests of r²SCAN on 200 measured infrared and Raman lines of 41 crystals, half of the frequencies were within 1.6% and nine in ten within 7%, soft ones worst, but no intensity was compared with a measurement."}, "notes": ["By symmetry, the optical modes are 4A1g + 4Eg, seen in Raman spectra alone; and 5A2u + 5Eu, seen in infrared spectra alone.", "Only a few kinds of bond are examined in naming a mode's motion, so it may also stretch others.", "The lines are at their harmonic, transverse frequencies. Stability away from Γ wasn't calculated. Intensities are areas, averaged over directions and for a mole of the formula as it's written. A relative one has the largest as 100, and is null where symmetry forbids the line. Brackets give the direction of the field that is absorbed. Only the main shares of the kinetic energy are given.", "The remaining notes are on the crystal's structure and ground state.", "Without spin–orbit coupling, the gap in r²SCAN+rVV10 of a compound of Pb, Bi or Po can be far wider than the real one, as it is in PbTe and Bi₂Te₃.", "With spin–orbit coupling a gap in r²SCAN+rVV10 is usually too narrow, so it needn't be nearer the real one than the gap without."], "caution": "Some of these results are doubtful; see the notes after them.", "structure": {"cell": {"a": 4.69, "c": 15.036}, "sites": [["Ca", "1a", 0, 0, 0], ["Mg", "1b", 0, 0, 0.5], ["Mg", "2d", "1/3", "2/3", 0.1919], ["Mg", "2d", "1/3", "2/3", 0.6795], ["Bi", "2d", "1/3", "2/3", 0.3911], ["Bi", "2d", "1/3", "2/3", 0.8766]], "relaxed_in": "r²SCAN+rVV10", "starting_structure": "a calculated one, made by putting other elements into a structure from the Materials Project or the Crystallography Open Database and relaxing it with the learned potential PET-OMat"}, "values": {"infrared_active_lines": 10, "strongest_line_cm-1": 202, "its_intensity_km_per_mol": 1210, "total_intensity_km_per_mol": 3748, "highest_polar_longitudinal_frequency_cm-1": 245, "lines": [{"frequency_cm-1": 36, "symmetry": "Eg", "relative_intensity": null, "raman_active": true, "kinetic_energy": "Bi 91%"}, {"frequency_cm-1": 41, "symmetry": "Eu (⊥ c)", "relative_intensity": 0, "raman_active": false, "kinetic_energy": "Bi 83%"}, {"frequency_cm-1": 59, "symmetry": "Eg", "relative_intensity": null, "raman_active": true, "kinetic_energy": "Bi 94%"}, {"frequency_cm-1": 61, "symmetry": "A1g", "relative_intensity": null, "raman_active": true, "kinetic_energy": "Bi 92%"}, {"frequency_cm-1": 75, "symmetry": "A2u (∥ c)", "relative_intensity": 0, "raman_active": false, "kinetic_energy": "Bi 96%"}, {"frequency_cm-1": 88, "symmetry": "A1g", "relative_intensity": null, "raman_active": true, "kinetic_energy": "Bi 99%"}, {"frequency_cm-1": 122, "symmetry": "Eu (⊥ c)", "relative_intensity": 89, "raman_active": false, "kinetic_energy": "Mg 90%", "motion": "stretches Mg–Bi"}, {"frequency_cm-1": 139, "symmetry": "Eu (⊥ c)", "relative_intensity": 17, "raman_active": false, "kinetic_energy": "Ca 90%"}, {"frequency_cm-1": 145, "symmetry": "A2u (∥ c)", "relative_intensity": 92, "raman_active": false, "kinetic_energy": "Mg 50%, Ca 35%"}, {"frequency_cm-1": 181, "symmetry": "A2u (∥ c)", "relative_intensity": 0, "raman_active": false, "kinetic_energy": "Mg 62%, Ca 36%"}, {"frequency_cm-1": 202, "symmetry": "Eg", "relative_intensity": null, "raman_active": true, "kinetic_energy": "Mg 91%", "motion": "stretches Mg–Bi"}, {"frequency_cm-1": 202, "symmetry": "Eu (⊥ c)", "relative_intensity": 100, "raman_active": false, "kinetic_energy": "Mg 90%", "motion": "stretches Mg–Bi"}, {"frequency_cm-1": 212, "symmetry": "A1g", "relative_intensity": null, "raman_active": true, "kinetic_energy": "Mg 99%", "motion": "stretches Mg–Bi"}, {"frequency_cm-1": 222, "symmetry": "A2u (∥ c)", "relative_intensity": 0, "raman_active": false, "kinetic_energy": "Mg 85%", "motion": "stretches Mg–Bi"}, {"frequency_cm-1": 227, "symmetry": "Eg", "relative_intensity": null, "raman_active": true, "kinetic_energy": "Mg 94%", "motion": "stretches Mg–Bi"}, {"frequency_cm-1": 228, "symmetry": "Eu (⊥ c)", "relative_intensity": 5, "raman_active": false, "kinetic_energy": "Mg 95%", "motion": "stretches Mg–Bi"}, {"frequency_cm-1": 238, "symmetry": "A1g", "relative_intensity": null, "raman_active": true, "kinetic_energy": "Mg 92%", "motion": "stretches Mg–Bi"}, {"frequency_cm-1": 242, "symmetry": "A2u (∥ c)", "relative_intensity": 6, "raman_active": false, "kinetic_energy": "Mg 89%", "motion": "stretches Mg–Bi"}]}, "ground_state": {"method": "r²SCAN+rVV10", "program": "our DFT code", "energy_above_hull_meV_per_atom": 1, "magnetic_order": "none"}, "repeats": [{"of": "the infrared spectrum", "report": ["Where the record gives no value, any figure that this repeat has for it isn't a value either.", "The force constants were calculated again, by displacements in VASP with r²SCAN+rVV10, on the first calculation's structure, with no atom relaxed again. The highest mode lies at 242 cm⁻¹. The line at 202 cm⁻¹ moves to 202. The strengths weren't repeated, so the choice of the strongest line is the first calculation's. In r²SCAN+rVV10 the least direct gap is only 0.73 eV, and under 1 eV VASP's response needs more k-points than we give it time for.", "A value that rests on strengths which weren't repeated (here the strength of the strongest infrared line; the strength per volume of all the infrared lines; the share of the strongest infrared line in the strength of all) isn't checked by this."], "run_times": {"this_calculation": ["Our DFT code, r²SCAN+rVV10 finite-difference Γ-point phonons with their ground state (10 atoms, 676 k-points): 5.5 min on 16 vCPUs (Intel Xeon)."]}}], "notes_on_the_results": {"notes": ["The second strongest line, at 145 cm⁻¹, is 92% as strong as the strongest, so a small error could make them change places.", "The Born charges, as means over directions and each element's atoms, are 2.67 for Ca, 2.02 for Mg and −3.19 for Bi. A line's dipole needn't follow from the mean Born charges, since their principal values run from 1.62 to 3.30 for Mg.", "Spin–orbit coupling closes the gap in r²SCAN+rVV10, so these values, which leave it out, may be far off."]}, "run_times": {"this_property": ["Our DFT code, r²SCAN+rVV10 finite-difference Γ-point phonons with their ground state (10 atoms, 192 k-points): 2.1 min on 16 vCPUs (Intel Xeon).", "Our DFT code, r²SCAN DFPT permittivity and Born charges with their ground state (10 atoms, 192 k-points, 720-point k-mesh for the density and further k-points of its own for the field's response): 2.1 min on 16 vCPUs (AMD EPYC).", "Together these used 67 vCPU-minutes."]}}